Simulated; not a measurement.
{"formula": "Sr13Ca2", "space_group": "P-1", "property": "Bader charges", "method": {"name": "r²SCAN, with Bader's analysis of the density", "program": "our DFT code", "known_error": "In our tests on over 100 crystals, our DFT code's and VASP's mean charges of an element differed by 0.01 e in the median, and by about 0.3 e at most, in perchlorates, where our DFT code's match a calculation with all the electrons."}, "notes": ["Sites are numbered by element in the order of the structure's list, and are given only where an element's atoms differ by 0.05 e or more.", "A Bader charge is not an oxidation state: in a salt it's usually smaller, and in an alloy it also counts how the atoms share the space.", "Our own script averages the atoms' charges, and gives any maximum of the density on a bond between two like atoms of a non-metal or metalloid to those atoms.", "Electrons between the atoms, as in an electride, count as an atom's unless the density has a maximum there."], "caution": "The crystal's structure or ground state is in some doubt; see the notes after the results.", "values": {"mean_charges_e": {"Sr": 0.18, "Ca": -1.2}, "charges_of_unlike_sites_e": {"Sr1": 0.17, "Sr2": 0.27, "Sr3": 0.07, "Sr4": 0.24, "Sr5": -0.06, "Sr6": 0.36, "Sr7": 0.25}, "mean_basin_volumes_Å3": {"Sr": 51.3, "Ca": 76.9}}, "structure": {"cell": {"a": 7.371, "b": 10.44, "c": 12.837, "alpha": 56.85, "beta": 95.75, "gamma": 90.15}, "sites": [["Sr", "1a", 0, 0, 0], ["Sr", "2i", 0.1324, 0.4674, 0.7918], ["Sr", "2i", 0.1989, 0.1958, 0.201], ["Sr", "2i", 0.2623, 0.9319, 0.5984], ["Sr", "2i", 0.3334, 0.6635, 1.0021], ["Sr", "2i", 0.3948, 0.398, 0.4055], ["Sr", "2i", 0.4664, 0.1339, 0.7974], ["Ca", "2i", 0.0668, 0.7301, 0.4012]], "relaxed_in": "r²SCAN", "starting_structure": "a calculated one from the Alexandria database"}, "ground_state": {"method": "r²SCAN", "program": "our DFT code", "energy_above_hull_meV_per_atom": 18, "magnetic_order": "none", "kind_of_order_is_decided_in_this_method": false}, "notes_on_the_results": {"notes": ["The remaining notes are on the crystal's structure and ground state.", "The crystal's relaxation moved far from the starting structure.", "A rougher run with a net moment of 2 μB held in the primitive cell lay 5.6 meV per atom lower, so a state with moments probably lies lower."]}, "run_times": {"this_property": ["Our DFT code, r²SCAN single point with Bader charges (15 atoms, 120 k-points): 31 s on 16 vCPUs (AMD EPYC)."]}}